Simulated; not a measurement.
{"formula": "CrNbS5", "space_group": "P2_1/m", "property": "magnetic ground state among collinear orders", "method": {"name": "r²SCAN+rVV10", "program": "dft", "known_error": "On metals of V to Ni other than oxides and halides in our tests, it told rightly whether a magnet has a net moment or is an antiferromagnet in 82 of 96, made strong magnets' net moments 14% too large on average, and gave moments to 13 of 22 that have no magnetic order. Its competing phases and elements may have used one too. Put on one zero, their energies agreed within 0.13 meV per atom in nine of ten, but about one magnetic run in fifty ended in another state."}, "notes": ["The moments are spins alone, and a site's is that within a sphere whose radius is about 0.4 of its atom's shortest bond.", "A label such as S2 counts that element's sites, in the structure's order.", "The polarisation is averaged over about 0.1 eV.", "Moments that are too large can reverse the polarisation's sign, as they do in iron.", "In our tests, without rVV10, r²SCAN made most magnetic metals' net moments too large, a few by over half. A weak moment can be several times too large, and even a large one may not be real.", "Without a U, r²SCAN+rVV10 can turn an insulating sulfide or selenide with moments into a metal, as r²SCAN did GaV₄S₈ in our tests, though most such metals had no gap in HSE06 either."], "caution": "Some of these results are doubtful; see the notes after them.", "structure": {"cell": {"a": 8.683, "b": 3.394, "c": 9.926, "beta": 116.26}, "sites": [["Cr", "2e", 0.0752, 0.25, 0.3981], ["Nb", "2e", 0.7699, 0.25, 0.86], ["S", "2e", 0.0153, 0.25, 0.1344], ["S", "2e", 0.1365, 0.25, 0.6499], ["S", "2e", 0.3421, 0.25, 0.0162], ["S", "2e", 0.4699, 0.25, 0.2478], ["S", "2e", 0.7242, 0.25, 0.5868]], "relaxed_in": "r²SCAN+rVV10", "starting_structure": "a calculated one from the Alexandria database"}, "values": {"magnetic_order": "ferromagnetic", "kind_of_order_is_decided_in_this_method": false, "net_moment_μB_per_formula_unit": 2.67, "magnetisation_T": 0.24, "site_moments_μB": {"Cr": 2.58, "Nb": 0.05, "S2": -0.13, "S5": -0.11}, "spin_polarisation_at_fermi_level_percent": 54, "list_of_orders": [{"order": "parallel spins", "energy_meV_per_magnetic_atom": 0}, {"order": "spins opposed in none of the Cr–Cr pairs at 3.32 Å, none at 6.95 Å and all at 7.61 Å", "energy_meV_per_magnetic_atom": 0.7}, {"order": "spins opposed in none of the Cr–Cr pairs at 3.32 Å, all at 6.95 Å and none at 7.61 Å", "energy_meV_per_magnetic_atom": 8.4}, {"order": "spins opposed in none of the Cr–Cr pairs at 3.32 Å, all at 6.95 Å and all at 7.61 Å", "energy_meV_per_magnetic_atom": 9.3}, {"order": "spins opposed in all of the Cr–Cr pairs at 3.32 Å, none at 6.95 Å and none at 7.61 Å", "energy_meV_per_magnetic_atom": 61}]}, "ground_state": {"method": "r²SCAN+rVV10", "program": "dft", "energy_above_hull_meV_per_atom": 4}, "notes_on_the_results": {"notes": ["By their coarse meshes of k-points, the list's energies can be several meV off.", "The magnetic order is undecided, since the lowest states are too close to rank with confidence. One of them has opposed spins and no net moment, and the values are for another.", "This is the lowest state found from 16 collinear starts. The list's distances and energies, per Cr, are from rougher runs with fewer k-points, on the structure relaxed from parallel spins. With the two compared states relaxed and with the full k-points, the best other state lies 0.7 meV per Cr higher. The list leaves out further states, from +35 up."]}}